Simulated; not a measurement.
{"material": "amorphous Ta₀.₇Sr₀.₃O₂.₀₅ on Ge", "family": "amorphous insulators on silicon, germanium and other cubic channels", "design": {"channel": "Ge", "host": "Ta", "guest": "Sr", "share": 0.3, "nitrogen": 0}, "what": "one periodic stack of amorphous Ta₀.₇Sr₀.₃O₂.₀₅ and Ge(001), with two interfaces", "formula": "Sr12Ta28Ge88O98", "method": "A stack is periodic, with two abrupt interfaces on Ge(001), and has no native oxide, interlayer, hydrogen or fixed charge. The insulator has just enough extra anions to take the electrons of the faces' cut bonds. The insulator was melted and quenched between the faces by the learned potential PET-MAD, with every mass set to 25 u, under restraints that keep the channel whole, its back bonds free of anions, the anions apart and the film unpolarised. Then r²SCAN relaxed it for up to about eight steps at one k-point, with the channel's inner planes held, and lined up the two sides by the potentials at their atoms. The insulator's edges are medians over 6 cells of the glass alone, which PET-MAD quenched and r²SCAN relaxed. They are from PBE0 with 1/ε∞ of exact exchange, in one snapshot of PET-MAD's zero-point and 300 K vibrations. The channel's edges are HSE06's at r²SCAN's lattice, with the valence edge raised as spin–orbit coupling raises r²SCAN's. The code is our DFT code, but for the channel's lattice and spin–orbit shift and the glass's ε∞, which are VASP's.", "check_against_measurements": {"summary": "This method failed its check, against internal photoemission from one group on 12 channels and photoemission from seven groups on silicon. Between channels, a change in the insulator's conduction edge over the channel's valence edge was 0.68 eV off (root mean square), where 0.5 was allowed and predicting no change gives 0.70. A change of insulator was 0.69 eV off for electrons, against 0.64, and 0.87 for holes, against 0.92. Without silica, both were about twice as far off as predicting no change. Against internal photoemission, the conduction edges of insulators other than silica lay 0.5 eV too low on silicon, on average, and 0.5 eV too high on germanium. Barriers for holes were 0.7 eV too high on average, and Al₂O₃'s and HfO₂'s on silicon 0.9 to 2.3 eV too high. Nine of the alloy channels weren't compared, SiGe among them. The channel's gap, which the barrier for electrons subtracts, is unchecked, as are the density, the permittivity and the bonds.", "properties": {}}, "caveats": ["The potential feels no long-range field, and it sets where the ions near the interface end up, and so the interface's dipole. Melting eight pairs again in r²SCAN moved their mean barriers by up to 0.7 eV, and the standard errors leave that out.", "A stack has a gap if r²SCAN gives it over 0.3 eV at its one k-point. The others are averaged in, and the mean is unsound if they are the majority.", "By our own rule, a cell is partly crystallised if its cations' strongest Bragg peak is over half a perfect crystal's. Glassy ones have 0.15 to 0.4 of it, and some lie between.", "The hybrid's gaps of these glasses can miss those of real films by about 2 eV either way. Silica's is 9.9 eV against a measured 8.9 (Afanas'ev and Stesmans, 2000)."], "this_stack": {"electron_barrier_ev": 2.641, "hole_barrier_ev": 2.87, "r2scan_gap_at_one_k_point_ev": 0.99}, "mean_of_all_stacks": {"electron_barrier_ev": 2.226, "hole_barrier_ev": 3.285, "percent_with_a_gap": 100.0}, "partly_crystallised": false, "strongest_bragg_peak_of_the_cations": 0.171, "mean_atom_of_the_channel_faces": {"bonds_to_insulator_anions": 2.062, "bonds_to_insulator_cations": 0.0, "bonds_along_the_face": 0.0, "share_with_under_four_bonds": 0.0}, "largest_force_left_ev_angstrom": 0.292, "quench_ps": 14.1, "structure_from_learned_potential": {"lattice_angstrom": [[11.361, 0.0, 0.0], [0.0, 11.361, 0.0], [0.0, 0.0, 34.131]], "sites_fractional": [["Ge", 0.9757, 0.9882, 0.4113], ["Ge", 0.2678, 0.2702, 0.4175], ["Ge", 0.0271, 0.5261, 0.4188], ["Ge", 0.2389, 0.7258, 0.4138], ["Ge", 0.5244, 0.0307, 0.4153], ["Ge", 0.7393, 0.2312, 0.4176], ["Ge", 0.4687, 0.4849, 0.4163], ["Ge", 0.7741, 0.7758, 0.4146], ["Ge", 0.1267, 0.3791, 0.3763], ["Ge", 0.3789, 0.1347, 0.3748], ["Ge", 0.1299, 0.8782, 0.3761], ["Ge", 0.3697, 0.617, 0.3706], ["Ge", 0.6266, 0.3793, 0.3792], ["Ge", 0.8678, 0.126, 0.3712], ["Ge", 0.6249, 0.8782, 0.3751], ["Ge", 0.8813, 0.6276, 0.3763], ["Ge", 0.001, 0.2529, 0.3343], ["Ge", 0.2544, 0.0037, 0.3345], ["Ge", 0.004, 0.753, 0.3337], ["Ge", 0.2452, 0.4952, 0.331], ["Ge", 0.5052, 0.2565, 0.3338], ["Ge", 0.7458, 0.9988, 0.3314], ["Ge", 0.4995, 0.7503, 0.3341], ["Ge", 0.7517, 0.5018, 0.3357], ["Ge", 0.125, 0.125, 0.2913], ["Ge", 0.375, 0.375, 0.2913], ["Ge", 0.125, 0.625, 0.2913], ["Ge", 0.375, 0.875, 0.2913], ["Ge", 0.625, 0.125, 0.2913], ["Ge", 0.875, 0.375, 0.2913], ["Ge", 0.625, 0.625, 0.2913], ["Ge", 0.875, 0.875, 0.2913], ["Ge", 0.0, 0.0, 0.2496], ["Ge", 0.25, 0.25, 0.2496], ["Ge", 0.0, 0.5, 0.2496], ["Ge", 0.25, 0.75, 0.2496], ["Ge", 0.5, 0.0, 0.2496], ["Ge", 0.75, 0.25, 0.2496], ["Ge", 0.5, 0.5, 0.2496], ["Ge", 0.75, 0.75, 0.2496], ["Ge", 0.125, 0.375, 0.208], ["Ge", 0.375, 0.125, 0.208], ["Ge", 0.125, 0.875, 0.208], ["Ge", 0.375, 0.625, 0.208], ["Ge", 0.625, 0.375, 0.208], ["Ge", 0.875, 0.125, 0.208], ["Ge", 0.625, 0.875, 0.208], ["Ge", 0.875, 0.625, 0.208], ["Ge", 0.0, 0.25, 0.1664], ["Ge", 0.25, 0.0, 0.1664], ["Ge", 0.0, 0.75, 0.1664], ["Ge", 0.25, 0.5, 0.1664], ["Ge", 0.5, 0.25, 0.1664], ["Ge", 0.75, 0.0, 0.1664], ["Ge", 0.5, 0.75, 0.1664], ["Ge", 0.75, 0.5, 0.1664], ["Ge", 0.125, 0.125, 0.1248], ["Ge", 0.375, 0.375, 0.1248], ["Ge", 0.125, 0.625, 0.1248], ["Ge", 0.375, 0.875, 0.1248], ["Ge", 0.625, 0.125, 0.1248], ["Ge", 0.875, 0.375, 0.1248], ["Ge", 0.625, 0.625, 0.1248], ["Ge", 0.875, 0.875, 0.1248], ["Ge", 0.0032, 0.9983, 0.0814], ["Ge", 0.2496, 0.2511, 0.0802], ["Ge", 0.0101, 0.493, 0.0837], ["Ge", 0.247, 0.7518, 0.0808], ["Ge", 0.502, 0.9992, 0.0827], ["Ge", 0.7459, 0.2545, 0.085], ["Ge", 0.4974, 0.5006, 0.0803], ["Ge", 0.7549, 0.7472, 0.0836], ["Ge", 0.1319, 0.3826, 0.0359], ["Ge", 0.3749, 0.1216, 0.0404], ["Ge", 0.1178, 0.8696, 0.0357], ["Ge", 0.3737, 0.6298, 0.0376], ["Ge", 0.6223, 0.3685, 0.0406], ["Ge", 0.8776, 0.1371, 0.0459], ["Ge", 0.6377, 0.8776, 0.0431], ["Ge", 0.8837, 0.6179, 0.046], ["Ge", 0.9716, 0.2764, 0.0012], ["Ge", 0.2742, 0.9741, 0.998], ["Ge", 0.9963, 0.7233, 0.9958], ["Ge", 0.2319, 0.5341, 0.9915], ["Ge", 0.5059, 0.236, 0.998], ["Ge", 0.7429, 0.0322, 0.0043], ["Ge", 0.4985, 0.7737, 0.001], ["Ge", 0.769, 0.4851, 0.0063], ["O", 0.9971, 0.4581, 0.5378], ["O", 0.4559, 0.4664, 0.7863], ["O", 0.5987, 0.7869, 0.8305], ["O", 0.8936, 0.7027, 0.5082], ["O", 0.2245, 0.2504, 0.7834], ["O", 0.2204, 0.358, 0.6513], ["Ta", 0.3636, 0.3932, 0.6689], ["Sr", 0.8513, 0.0753, 0.557], ["O", 0.3282, 0.5539, 0.6895], ["Ta", 0.6969, 0.397, 0.5695], ["O", 0.9032, 0.7129, 0.6482], ["O", 0.3983, 0.3652, 0.9882], ["O", 0.9707, 0.4518, 0.4593], ["O", 0.868, 0.1557, 0.6298], ["O", 0.8905, 0.7576, 0.9579], ["O", 0.4311, 0.1663, 0.8098], ["O", 0.2298, 0.0081, 0.9498], ["O", 0.7975, 0.2815, 0.5436], ["O", 0.9669, 0.1323, 0.7813], ["O", 0.6629, 0.6445, 0.6355], ["Ta", 0.7589, 0.0352, 0.6564], ["O", 0.1996, 0.7489, 0.7721], ["Ta", 0.9838, 0.0861, 0.7304], ["Sr", 0.3634, 0.1226, 0.7278], ["O", 0.3236, 0.3305, 0.5534], ["O", 0.3634, 0.3372, 0.7259], ["Ta", 0.4506, 0.5018, 0.845], ["O", 0.8069, 0.5166, 0.5897], ["O", 0.8363, 0.7886, 0.8399], ["O", 0.886, 0.8744, 0.431], ["O", 0.2416, 0.5239, 0.5916], ["O", 0.3387, 0.8239, 0.5234], ["O", 0.9958, 0.0782, 0.4523], ["O", 0.7194, 0.5815, 0.9701], ["O", 0.7086, 0.7367, 0.4586], ["O", 0.136, 0.8284, 0.8804], ["Ta", 0.2959, 0.6611, 0.7323], ["O", 0.6334, 0.6019, 0.7132], ["O", 0.8291, 0.0261, 0.8714], ["Ta", 0.3659, 0.3415, 0.933], ["Sr", 0.9891, 0.9447, 0.8275], ["O", 0.1299, 0.6349, 0.4385], ["Sr", 0.1745, 0.6233, 0.8961], ["O", 0.4814, 0.217, 0.946], ["O", 0.7165, 0.2037, 0.6801], ["O", 0.138, 0.0425, 0.7108], ["Ta", 0.9035, 0.5917, 0.5526], ["O", 0.0384, 0.9997, 0.5304], ["Sr", 0.5226, 0.0029, 0.9254], ["O", 0.3573, 0.5796, 0.5244], ["O", 0.3173, 0.3853, 0.8337], ["Ta", 0.7596, 0.6285, 0.831], ["O", 0.8215, 0.0225, 0.9585], ["Ta", 0.7342, 0.7195, 0.9367], ["O", 0.753, 0.9328, 0.5144], ["Ta", 0.5983, 0.1007, 0.8006], ["O", 0.3373, 0.7667, 0.4528], ["Ta", 0.4326, 0.6859, 0.4944], ["O", 0.7347, 0.657, 0.7793], ["Ta", 0.6761, 0.5159, 0.6717], ["O", 0.8688, 0.3839, 0.9838], ["O", 0.8127, 0.4415, 0.6938], ["O", 0.0159, 0.2367, 0.5149], ["Ta", 0.2868, 0.2009, 0.8378], ["O", 0.1166, 0.6419, 0.9736], ["O", 0.267, 0.0782, 0.5203], ["O", 0.6111, 0.5346, 0.8373], ["O", 0.5737, 0.7558, 0.9563], ["O", 0.122, 0.2629, 0.8581], ["Sr", 0.1278, 0.3321, 0.5813], ["O", 0.5674, 0.7419, 0.5191], ["Ta", 0.5879, 0.245, 0.6423], ["Sr", 0.6606, 0.4498, 0.7644], ["O", 0.0139, 0.9158, 0.7569], ["O", 0.2212, 0.7781, 0.6987], ["O", 0.633, 0.1275, 0.4341], ["Ta", 0.736, 0.7784, 0.5134], ["O", 0.3611, 0.6326, 0.8504], ["O", 0.7488, 0.6343, 0.8926], ["Ta", 0.3801, 0.467, 0.5698], ["O", 0.206, 0.1998, 0.4573], ["O", 0.9643, 0.2348, 0.7036], ["O", 0.9988, 0.2071, 0.9555], ["O", 0.4549, 0.434, 0.8961], ["Ta", 0.0633, 0.3067, 0.9069], ["O", 0.8991, 0.246, 0.8922], ["Ta", 0.8737, 0.3036, 0.6617], ["O", 0.3994, 0.8862, 0.9834], ["Ta", 0.1688, 0.8878, 0.74], ["O", 0.6819, 0.2406, 0.7951], ["O", 0.6969, 0.8643, 0.9066], ["O", 0.4461, 0.4353, 0.622], ["O", 0.3698, 0.378, 0.4359], ["O", 0.544, 0.032, 0.7549], ["O", 0.4315, 0.7226, 0.7502], ["Sr", 0.0898, 0.7935, 0.5196], ["O", 0.3506, 0.2184, 0.8873], ["Sr", 0.3843, 0.8315, 0.8182], ["O", 0.5802, 0.0271, 0.8533], ["O", 0.561, 0.4755, 0.5549], ["O", 0.2887, 0.5095, 0.944], ["Sr", 0.6425, 0.8102, 0.7418], ["O", 0.2201, 0.5238, 0.7595], ["O", 0.2043, 0.2959, 0.9374], ["O", 0.178, 0.9411, 0.4678], ["Ta", 0.9011, 0.0913, 0.9148], ["O", 0.7812, 0.482, 0.5171], ["O", 0.0475, 0.0417, 0.9005], ["Ta", 0.3067, 0.3936, 0.774], ["O", 0.2187, 0.0451, 0.8452], ["O", 0.4586, 0.988, 0.4603], ["O", 0.8056, 0.2798, 0.461], ["Sr", 0.0948, 0.587, 0.6395], ["Ta", 0.7726, 0.7729, 0.6278], ["O", 0.7302, 0.9839, 0.8002], ["O", 0.6147, 0.1044, 0.9888], ["O", 0.85, 0.4974, 0.8233], ["Ta", 0.8929, 0.3632, 0.5009], ["Ta", 0.1029, 0.1052, 0.4941], ["O", 0.9798, 0.3865, 0.6331], ["O", 0.5949, 0.2627, 0.587], ["O", 0.286, 0.9624, 0.7663], ["O", 0.6083, 0.0752, 0.6357], ["O", 0.4958, 0.5794, 0.4568], ["Ta", 0.2157, 0.9608, 0.8953], ["O", 0.4312, 0.2259, 0.6617], ["O", 0.8131, 0.9409, 0.612], ["O", 0.0425, 0.4613, 0.9027], ["O", 0.3665, 0.9077, 0.8887], ["Ta", 0.3238, 0.9548, 0.491], ["O", 0.5644, 0.395, 0.6826], ["O", 0.7728, 0.738, 0.5693], ["O", 0.721, 0.3698, 0.6295], ["Ta", 0.7024, 0.8972, 0.8494], ["Sr", 0.8859, 0.2874, 0.8221], ["O", 0.7052, 0.8705, 0.6706], ["O", 0.8513, 0.021, 0.705], ["O", 0.0263, 0.6691, 0.5761]]}, "structure_after_r2scan": {"lattice_angstrom": [[11.361, 0.0, 0.0], [0.0, 11.361, 0.0], [0.0, 0.0, 34.131]], "sites_fractional": [["Ge", 0.9707, 0.9783, 0.409], ["Ge", 0.2665, 0.2636, 0.416], ["Ge", 0.0243, 0.5207, 0.4184], ["Ge", 0.2351, 0.7198, 0.4139], ["Ge", 0.5234, 0.0264, 0.4138], ["Ge", 0.735, 0.2257, 0.416], ["Ge", 0.4646, 0.4789, 0.4159], ["Ge", 0.7727, 0.7663, 0.4127], ["Ge", 0.1248, 0.3747, 0.3765], ["Ge", 0.3786, 0.1304, 0.3739], ["Ge", 0.1305, 0.8743, 0.3764], ["Ge", 0.3681, 0.6141, 0.3709], ["Ge", 0.6251, 0.3771, 0.3793], ["Ge", 0.8666, 0.1224, 0.3706], ["Ge", 0.6235, 0.8732, 0.3753], ["Ge", 0.8812, 0.622, 0.3752], ["Ge", 0.9994, 0.2508, 0.3334], ["Ge", 0.2526, 0.0008, 0.3337], ["Ge", 0.0033, 0.7508, 0.3332], ["Ge", 0.2431, 0.4929, 0.3308], ["Ge", 0.5041, 0.2553, 0.3333], ["Ge", 0.7433, 0.9958, 0.331], ["Ge", 0.4977, 0.748, 0.3334], ["Ge", 0.7499, 0.499, 0.3346], ["Ge", 0.125, 0.125, 0.2913], ["Ge", 0.375, 0.375, 0.2913], ["Ge", 0.125, 0.625, 0.2913], ["Ge", 0.375, 0.875, 0.2913], ["Ge", 0.625, 0.125, 0.2913], ["Ge", 0.875, 0.375, 0.2913], ["Ge", 0.625, 0.625, 0.2913], ["Ge", 0.875, 0.875, 0.2913], ["Ge", 0.0, 0.0, 0.2496], ["Ge", 0.25, 0.25, 0.2496], ["Ge", 0.0, 0.5, 0.2496], ["Ge", 0.25, 0.75, 0.2496], ["Ge", 0.5, 0.0, 0.2496], ["Ge", 0.75, 0.25, 0.2496], ["Ge", 0.5, 0.5, 0.2496], ["Ge", 0.75, 0.75, 0.2496], ["Ge", 0.125, 0.375, 0.208], ["Ge", 0.375, 0.125, 0.208], ["Ge", 0.125, 0.875, 0.208], ["Ge", 0.375, 0.625, 0.208], ["Ge", 0.625, 0.375, 0.208], ["Ge", 0.875, 0.125, 0.208], ["Ge", 0.625, 0.875, 0.208], ["Ge", 0.875, 0.625, 0.208], ["Ge", 0.0, 0.25, 0.1664], ["Ge", 0.25, 0.0, 0.1664], ["Ge", 0.0, 0.75, 0.1664], ["Ge", 0.25, 0.5, 0.1664], ["Ge", 0.5, 0.25, 0.1664], ["Ge", 0.75, 0.0, 0.1664], ["Ge", 0.5, 0.75, 0.1664], ["Ge", 0.75, 0.5, 0.1664], ["Ge", 0.125, 0.125, 0.1248], ["Ge", 0.375, 0.375, 0.1248], ["Ge", 0.125, 0.625, 0.1248], ["Ge", 0.375, 0.875, 0.1248], ["Ge", 0.625, 0.125, 0.1248], ["Ge", 0.875, 0.375, 0.1248], ["Ge", 0.625, 0.625, 0.1248], ["Ge", 0.875, 0.875, 0.1248], ["Ge", 0.0018, 0.9995, 0.0821], ["Ge", 0.2477, 0.2509, 0.0812], ["Ge", 0.0087, 0.4931, 0.0843], ["Ge", 0.2467, 0.7508, 0.0814], ["Ge", 0.5017, 0.999, 0.0833], ["Ge", 0.7449, 0.2549, 0.0851], ["Ge", 0.4966, 0.5003, 0.0812], ["Ge", 0.7522, 0.7497, 0.0845], ["Ge", 0.1268, 0.3784, 0.0363], ["Ge", 0.3711, 0.1193, 0.0421], ["Ge", 0.1136, 0.8677, 0.0371], ["Ge", 0.3724, 0.6277, 0.0381], ["Ge", 0.6157, 0.3655, 0.041], ["Ge", 0.876, 0.1364, 0.0456], ["Ge", 0.6356, 0.8776, 0.0425], ["Ge", 0.8775, 0.6169, 0.0481], ["Ge", 0.9633, 0.28, 0.0009], ["Ge", 0.2685, 0.9728, 0.0007], ["Ge", 0.9916, 0.7194, 0.9988], ["Ge", 0.2277, 0.5295, 0.9946], ["Ge", 0.4955, 0.2334, 0.9992], ["Ge", 0.7377, 0.036, 0.0045], ["Ge", 0.4935, 0.774, 0.0018], ["Ge", 0.7611, 0.4863, 0.009], ["O", 0.9942, 0.4438, 0.5387], ["O", 0.4097, 0.5326, 0.7868], ["O", 0.596, 0.7691, 0.8416], ["O", 0.9, 0.6868, 0.5107], ["O", 0.2227, 0.2494, 0.7816], ["O", 0.2471, 0.3914, 0.6727], ["Ta", 0.403, 0.4033, 0.6769], ["Sr", 0.8489, 0.057, 0.5562], ["O", 0.4109, 0.555, 0.7039], ["Ta", 0.7013, 0.3774, 0.5709], ["O", 0.8696, 0.6581, 0.6497], ["O", 0.391, 0.3622, 0.9892], ["O", 0.9657, 0.449, 0.4597], ["O", 0.8808, 0.1144, 0.6275], ["O", 0.8871, 0.7504, 0.9602], ["O", 0.4246, 0.1523, 0.8114], ["O", 0.2155, 0.0106, 0.9537], ["O", 0.7945, 0.2643, 0.542], ["O", 0.9636, 0.1128, 0.7807], ["O", 0.645, 0.6267, 0.6343], ["Ta", 0.7698, 0.0096, 0.6563], ["O", 0.2326, 0.7364, 0.7825], ["Ta", 0.9924, 0.0528, 0.7319], ["Sr", 0.358, 0.1217, 0.7313], ["O", 0.3496, 0.3126, 0.5541], ["O", 0.4125, 0.3406, 0.7372], ["Ta", 0.4348, 0.51, 0.8481], ["O", 0.8082, 0.4976, 0.5946], ["O", 0.8295, 0.7804, 0.8393], ["O", 0.8831, 0.8648, 0.4293], ["O", 0.2338, 0.4858, 0.5908], ["O", 0.3379, 0.8172, 0.524], ["O", 0.9874, 0.0652, 0.4511], ["O", 0.7044, 0.5839, 0.9741], ["O", 0.7172, 0.7161, 0.4575], ["O", 0.1263, 0.8352, 0.8851], ["Ta", 0.3406, 0.6545, 0.7435], ["O", 0.7132, 0.5833, 0.7096], ["O", 0.823, 0.0239, 0.8708], ["Ta", 0.3533, 0.3377, 0.9341], ["Sr", 0.9876, 0.9366, 0.8305], ["O", 0.1267, 0.6289, 0.4382], ["Sr", 0.1657, 0.6325, 0.9023], ["O", 0.4629, 0.208, 0.9477], ["O", 0.7451, 0.179, 0.6812], ["O", 0.1502, 0.0142, 0.7148], ["Ta", 0.9032, 0.5772, 0.5553], ["O", 0.0383, 0.9925, 0.5302], ["Sr", 0.5224, 0.9973, 0.9281], ["O", 0.3594, 0.5721, 0.5286], ["O", 0.3275, 0.3812, 0.8301], ["Ta", 0.7438, 0.6228, 0.8327], ["O", 0.8105, 0.0315, 0.9575], ["Ta", 0.73, 0.7155, 0.9389], ["O", 0.7582, 0.9105, 0.514], ["Ta", 0.5918, 0.0948, 0.8008], ["O", 0.3306, 0.7599, 0.4543], ["Ta", 0.4286, 0.6766, 0.4958], ["O", 0.7034, 0.6527, 0.7821], ["Ta", 0.736, 0.5083, 0.6649], ["O", 0.8628, 0.3907, 0.9852], ["O", 0.8809, 0.4228, 0.6802], ["O", 0.013, 0.2274, 0.5102], ["Ta", 0.2801, 0.1976, 0.8373], ["O", 0.1125, 0.6376, 0.9775], ["O", 0.264, 0.0683, 0.5172], ["O", 0.5955, 0.5211, 0.8375], ["O", 0.5686, 0.7619, 0.9566], ["O", 0.1211, 0.2713, 0.8563], ["Sr", 0.1426, 0.3047, 0.5665], ["O", 0.5672, 0.7311, 0.5177], ["Ta", 0.6107, 0.2297, 0.6469], ["Sr", 0.6139, 0.4673, 0.7587], ["O", 0.0281, 0.8909, 0.7617], ["O", 0.2526, 0.7611, 0.7085], ["O", 0.6307, 0.122, 0.4338], ["Ta", 0.7381, 0.7571, 0.5119], ["O", 0.3521, 0.6401, 0.8609], ["O", 0.7408, 0.6286, 0.8948], ["Ta", 0.3855, 0.454, 0.5722], ["O", 0.201, 0.1902, 0.455], ["O", 0.9848, 0.1954, 0.7011], ["O", 0.9823, 0.2174, 0.9536], ["O", 0.4399, 0.4314, 0.8973], ["Ta", 0.0538, 0.3111, 0.9048], ["O", 0.8926, 0.2491, 0.8881], ["Ta", 0.9049, 0.2658, 0.6575], ["O", 0.3929, 0.8863, 0.9849], ["Ta", 0.1893, 0.8668, 0.7476], ["O", 0.6733, 0.2345, 0.7969], ["O", 0.7029, 0.8632, 0.9095], ["O", 0.4428, 0.4465, 0.6258], ["O", 0.3665, 0.3714, 0.4353], ["O", 0.5466, 0.04, 0.7525], ["O", 0.4639, 0.7484, 0.7561], ["Sr", 0.0905, 0.7842, 0.5236], ["O", 0.3401, 0.2186, 0.8869], ["Sr", 0.3936, 0.8355, 0.826], ["O", 0.5714, 0.0123, 0.8537], ["O", 0.5664, 0.4602, 0.5578], ["O", 0.2784, 0.5036, 0.9466], ["Sr", 0.6642, 0.824, 0.7428], ["O", 0.2092, 0.512, 0.75], ["O", 0.1918, 0.2928, 0.9367], ["O", 0.1722, 0.9302, 0.4666], ["Ta", 0.8911, 0.098, 0.9137], ["O", 0.7792, 0.4705, 0.5201], ["O", 0.0397, 0.0504, 0.9016], ["Ta", 0.2984, 0.3969, 0.7723], ["O", 0.2094, 0.0456, 0.847], ["O", 0.4541, 0.9784, 0.4578], ["O", 0.801, 0.2751, 0.4597], ["Sr", 0.0875, 0.5218, 0.6434], ["Ta", 0.7568, 0.7477, 0.6268], ["O", 0.7175, 0.9693, 0.8004], ["O", 0.6095, 0.1091, 0.9897], ["O", 0.8391, 0.4966, 0.8244], ["Ta", 0.8897, 0.354, 0.4995], ["Ta", 0.0997, 0.091, 0.4907], ["O", 0.0211, 0.3183, 0.6248], ["O", 0.5921, 0.2543, 0.5923], ["O", 0.2975, 0.9576, 0.7723], ["O", 0.6183, 0.0598, 0.6389], ["O", 0.4874, 0.571, 0.4577], ["Ta", 0.2072, 0.9676, 0.8988], ["O", 0.4555, 0.2332, 0.6694], ["O", 0.8116, 0.9105, 0.6107], ["O", 0.0371, 0.4661, 0.9023], ["O", 0.3575, 0.9134, 0.8937], ["Ta", 0.3213, 0.942, 0.4887], ["O", 0.6122, 0.3935, 0.6795], ["O", 0.7655, 0.7114, 0.5685], ["O", 0.7538, 0.3284, 0.6274], ["Ta", 0.6986, 0.8898, 0.8525], ["Sr", 0.8768, 0.286, 0.817], ["O", 0.7023, 0.8497, 0.6696], ["O", 0.862, 0.9831, 0.7051], ["O", 0.024, 0.6522, 0.58]]}, "definitions": "The barrier for holes is the channel's valence edge less the insulator's, and that for electrons is the insulator's conduction edge less the channel's. By our own rule, the glass's valence edge passes over one filled level for every 20 anions, which in oxides usually puts it 0.2 to 0.7 eV under the highest, and with nitrogen can put it further. Its conduction edge passes over up to as many empty levels that are spread over fewer than ten atoms.", "run_times": ["r²SCAN and HSE06 on the channel's crystal in our DFT code (8 atoms): 44 s on 16 vCPUs (Intel Xeon).", "melt, quench and vibrations of the glass with PET-MAD, 6 runs (97 atoms): 880 to 2,720 s each on 4 vCPUs (AMD EPYC, Intel Xeon).", "r²SCAN relaxation of the glass in our DFT code, 6 runs (97 atoms): 278 to 784 s each on 16 vCPUs (AMD EPYC, Intel Xeon).", "levels of the glass in our DFT code, once with HSE06 and twice with dielectric-dependent PBE0, 6 runs (97 atoms): 227 to 385 s each on 16 vCPUs (AMD EPYC, Intel Xeon).", "melt and quench of the insulator on the channel with PET-MAD, 10 runs (226 atoms): 531 to 2,724 s each on 16 vCPUs (AMD EPYC, Intel Xeon).", "r²SCAN relaxation of the stack in our DFT code, 10 runs (226 atoms): 193 to 867 s each on 16 vCPUs (AMD EPYC, Intel Xeon)."]}